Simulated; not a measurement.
{"formula": "Cs2B12Cl12", "space_group": "R-3", "property": "electric field gradients and quadrupole couplings", "method": {"name": "r²SCAN", "program": "dft", "known_error": "In our tests on 74 crystals, 83 quadrupole couplings of various elements lay typically 10% from the measured ones, and within 25% four times in five, though small ones can be far off."}, "notes": ["The gradients are for atoms at rest. Vzz is the tensor's principal value of largest size. A coupling is the size of eQVzz/h, for the isotope's tabulated quadrupole moment Q (Stone, IAEA, INDC(NDS)-0833, 2021). A site's number counts its element's sites in the structure's order.", "The remaining notes are on the crystal's structure and ground state.", "The gap in r²SCAN is typically 20 to 30% too narrow, by our tests."], "values": {"sites": {"Cs1": {"Vzz_1e21_V_per_m2": 0.056, "asymmetry": 0.0, "isotope": "133Cs", "quadrupole_coupling_size_MHz": 0.0047, "highest_NQR_line_MHz": 0.001}, "Cs2": {"Vzz_1e21_V_per_m2": 2.56, "asymmetry": 0.0, "isotope": "133Cs", "quadrupole_coupling_size_MHz": 0.212, "highest_NQR_line_MHz": 0.046}, "B1": {"Vzz_1e21_V_per_m2": 0.7, "asymmetry": 0.08, "isotope": "11B", "quadrupole_coupling_size_MHz": 0.691, "highest_NQR_line_MHz": 0.346}, "B2": {"Vzz_1e21_V_per_m2": 0.81, "asymmetry": 0.03, "isotope": "11B", "quadrupole_coupling_size_MHz": 0.79, "highest_NQR_line_MHz": 0.395}, "B3": {"Vzz_1e21_V_per_m2": 0.84, "asymmetry": 0.03, "isotope": "11B", "quadrupole_coupling_size_MHz": 0.829, "highest_NQR_line_MHz": 0.415}, "B4": {"Vzz_1e21_V_per_m2": 0.75, "asymmetry": 0.03, "isotope": "11B", "quadrupole_coupling_size_MHz": 0.736, "highest_NQR_line_MHz": 0.368}, "Cl1": {"Vzz_1e21_V_per_m2": 23.5, "asymmetry": 0.09, "Vzz_axis": "towards a neighbouring B", "isotope": "35Cl", "quadrupole_coupling_size_MHz": 46.5, "highest_NQR_line_MHz": 23.3}, "Cl2": {"Vzz_1e21_V_per_m2": 24.0, "asymmetry": 0.09, "Vzz_axis": "towards a neighbouring B", "isotope": "35Cl", "quadrupole_coupling_size_MHz": 47.4, "highest_NQR_line_MHz": 23.7}, "Cl3": {"Vzz_1e21_V_per_m2": 24.3, "asymmetry": 0.05, "Vzz_axis": "towards a neighbouring B", "isotope": "35Cl", "quadrupole_coupling_size_MHz": 48.0, "highest_NQR_line_MHz": 24.0}, "Cl4": {"Vzz_1e21_V_per_m2": 24.0, "asymmetry": 0.11, "Vzz_axis": "towards a neighbouring B", "isotope": "35Cl", "quadrupole_coupling_size_MHz": 47.4, "highest_NQR_line_MHz": 23.7}}}, "structure": {"cell": {"a": 9.601, "c": 45.964}, "sites": [["Cs", "6c", 0, 0, 0.1266], ["Cs", "6c", 0, 0, 0.2902], ["B", "18f", 0.0214, 0.1166, 0.5294], ["B", "18f", 0.0301, 0.911, 0.9707], ["B", "18f", 0.0349, 0.1876, 0.493], ["B", "18f", 0.0484, 0.8556, 0.007], ["Cl", "18f", 0.0188, 0.7383, 0.1818], ["Cl", "18f", 0.0359, 0.2715, 0.6518], ["Cl", "18f", 0.0436, 0.2409, 0.5601], ["Cl", "18f", 0.0619, 0.8169, 0.9397]], "relaxed_in": "r²SCAN", "starting_structure": "a calculated one from the Materials Project"}, "ground_state": {"method": "r²SCAN", "program": "dft", "energy_above_hull_meV_per_atom": 0, "magnetic_order": "none"}, "notes_on_the_results": {"notes": ["By Löwdin's projections, Cl2's p orbital along the axis of Vzz holds 1.44 electrons, and the two across it 1.90 each on average; Cl3's p orbital along the axis of Vzz holds 1.45 electrons, and the two across it 1.91 each on average; Cl4's p orbital along the axis of Vzz holds 1.44 electrons, and the two across it 1.90 each on average. These counts move charge from anions to cations, so they compare only between sites with like neighbours, and to about 0.03 electron. In our tests such counts followed large changes of a gradient, but not always those of about 10%."]}, "run_times": {"this_property": ["r²SCAN single point with electric field gradients (52 atoms, 32 k-points): 15 s on 16 vCPUs (AMD EPYC).", "r²SCAN single point (52 atoms, 32 k-points): 23 s on 16 vCPUs (AMD EPYC).", "Together these used 10 vCPU-minutes."]}}